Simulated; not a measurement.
{"formula": "CsRbSiSe3", "space_group": "C2/m", "property": "refractive index and optical absorption", "method": {"name": "r²SCAN+rVV10 by independent particles, moved to HSE06's gap, without excitons, local fields, phonons or spin–orbit coupling", "program": "dft", "known_error": "In our tests on 54 crystals with direct gaps over 1.2 eV, it missed the refractive index measured below the gap by 3% on average, while Abbe numbers were about a quarter too high, and absorption near the edge was often only half the measured."}, "notes": ["The onsets share the error of HSE06's gap. In our tests on 150 semiconductors to which it gave 1 to 4 eV, HSE06 missed the measured gap by 0.3 eV on average, and was up to about 1 eV too narrow in ionic ones.", "Coordinates of k are in the reciprocal axes of the conventional cell.", "The remaining notes are on the crystal's structure and ground state.", "The gap in r²SCAN+rVV10 is typically 20 to 30% too narrow, by our tests."], "caution": "The crystal's structure or ground state is in some doubt; see the notes after the results.", "values": {"refractive_index_at_long_wavelengths": 2.02, "electronic_permittivity": 4.09, "refractive_index_at_589_nm": 2.1, "refractive_index_at_589_nm_by_polarisation": {"along b": 2.01, "at 14° from a": 2.13, "at 46° from c": 2.16}, "birefringence_at_long_wavelengths": 0.12, "birefringence_at_589_nm": 0.145, "abbe_number": 17, "onset_of_direct_absorption_at_1_per_μm_eV": 3.58, "onset_above_band_gap_eV": 0.51, "onset_of_direct_absorption_at_10_per_μm_eV": 4.13, "direct_absorption_at_589_nm_per_μm": 0, "efficiency_of_an_ideal_solar_cell_0.5_μm_thick_by_direct_absorption_percent": 1.0}, "structure": {"cell": {"a": 13.681, "b": 7.24, "c": 9.882, "beta": 122.18}, "sites": [["Cs", "4i", 0.0853, 0, 0.3655], ["Rb", "4i", 0.3047, 0, 0.1829], ["Si", "4i", 0.3884, 0, 0.8232], ["Se", "4g", 0, 0.261, 0], ["Se", "4i", 0.2132, 0, 0.786], ["Se", "4i", 0.3978, 0, 0.6057]], "relaxed_in": "r²SCAN+rVV10", "starting_structure": "a calculated one, made by putting other elements into a structure from the Materials Project or the Crystallography Open Database and relaxing it with the learned potential PET-OMat"}, "ground_state": {"method": "r²SCAN+rVV10", "program": "dft", "energy_above_hull_meV_per_atom": 9, "magnetic_order": "none"}, "notes_on_the_results": {"notes": ["Every transition is moved up by 0.57 eV, which makes the least direct gap 3.21 eV, as in HSE06. The band gap in HSE06 is 3.07 eV, and without phonons nothing is absorbed between the two.", "The transition across r²SCAN+rVV10's least direct gap, at the zone-boundary point k = (1, 0, −0.5), is forbidden or nearly so: its Kane energy 2|p|²/m is under 0.01 eV. The first transition at that point whose mean Kane energy is 1 eV or more lies 0.92 eV higher.", "Direct absorption that is under 1 per μm, but can still matter in a thick piece, begins at the least direct gap of 3.21 eV.", "Some polarisation reaches 1 per μm at 3.54 eV, and at 3.68 eV all of them do, a spread of 0.13 eV. The first polarisation lies at 13° from c and the last at 49° from c, 62° apart.", "Up to 10 eV, the mean ε₂, smoothed by 0.1 eV, has a peak of 7.3 at 7.2 eV.", "Sunlight (AM1.5G) offers 1.5 mA/cm² above the band gap of 3.07 eV, of which a film 500 nm thick on a mirror, with no reflection at its front, absorbs 0.4 by direct transitions. With only the radiative loss of a perfect absorber with that gap, a film's efficiency would be 1.0%.", "The remaining notes are on the crystal's structure and ground state.", "The crystal lies 9 meV per atom above another structure of this formula, one from OQMD in space group C2/m too but with its atoms arranged differently."]}, "run_times": {"this_property": ["HSE06 single point with band energies (12 atoms, 30 k-points, bands at 6 k-points): 38 s on 16 vCPUs (Intel Xeon).", "r²SCAN+rVV10 single point with independent-particle optics (12 atoms, 45 k-points, 141 bands, k·p interpolation between the k-points): 1.8 min on 4 vCPUs (Intel Xeon).", "r²SCAN+rVV10 single point with independent-particle optics (12 atoms, 45 k-points, 1 k-point for the optics, 29 empty bands): 40 s on 4 vCPUs (Intel Xeon).", "Together these used 20 vCPU-minutes."]}}